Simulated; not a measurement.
{"formula": "AlP", "space_group": "F-43m", "property": "point defect", "of": {"defect": "interstitial Al"}, "method": {"name": "HSE06 supercell at one k-point, with the atoms relaxed from where r²SCAN left them after a search in PBEsol, and corrected for its size, with r²SCAN's changes of energy in a larger supercell of 128 atoms", "program": "VASP 6.6.1, with our DFT code for the band gap and the permittivities, and pydefect 0.10.1 for the correction", "known_error": "This sort of defect wasn't checked systematically, but donors' levels deeper than 0.1 eV were 0.3 eV from measured ones on average, and anion vacancies' 0.5 eV; those tests had no larger supercell and no relaxation in the hybrid."}, "notes": ["Charges from +3 to −1 were calculated, in a supercell of 54 atoms whose images lie 11.6 Å apart. There, at one mean-value k-point, away from Γ, VASP relaxed twelve defect structures with PBEsol, and then, with r²SCAN, the best at each charge that the defect held. A relaxation stops, often at its first step in the second functional, once it is predicted to gain under 4 meV more in the first or 8 meV in the second, and that gain is counted. One that runs out of steps may have up to 50 meV left. The size correction (after Kumagai and Oba) uses a static permittivity of 9.5.", "Each charge's spin was chosen in PBEsol, at a k-point that splits degenerate levels, so a higher one may be the true one. Only the nearest neighbours are listed, so longer bonds may be left out.", "A shallow level's depth isn't the hybrid's own, since the model takes its mass and permittivity from the study in r²SCAN.", "The remaining notes are on the crystal's structure and ground state.", "The gap in r²SCAN is typically 20 to 30% too narrow, by our tests."], "structure": {"cell": {"a": 5.479}, "sites": [["Al", "4a", 0, 0, 0], ["P", "4c", 0.25, 0.25, 0.25]], "relaxed_in": "r²SCAN", "starting_structure": "a measured one from the Crystallography Open Database"}, "values": {"host_band_gap_eV": 2.29, "stable_charges": [3, 2, 1, 0], "transition_levels": [{"charges": "+3/+2", "above_valence_band_eV": 0.88, "below_conduction_band_eV": 1.41}, {"charges": "+2/+1", "above_valence_band_eV": 1.8, "below_conduction_band_eV": 0.49}, {"charges": "+1/0", "above_valence_band_eV": 2.24, "below_conduction_band_eV": 0.05, "kind": "shallow donor"}], "capture_of_a_carrier": {"charge_before": 2, "captures": "hole", "zero_phonon_line_eV": 0.88, "relaxation_energy_eV": 0.15, "mean_phonon_energy_meV": null, "huang_rhys_factor": null, "classical_barrier_to_nonradiative_capture_eV": null, "emission_peak_if_radiative_eV": 0.73, "emission_width_at_300_K_eV": 0.21}}, "ground_state": {"method": "r²SCAN", "program": "our DFT code", "energy_above_hull_meV_per_atom": 0, "magnetic_order": "none"}, "notes_on_the_results": {"notes": ["VASP then relaxed the perfect cell and six of the defect's structures in HSE06, on the same lattice. The perfect cell's atoms hardly moved. The valence-band top is the perfect cell's highest level, moved by r²SCAN's step from its k-point to the true top, and the gap of 2.3 eV is HSE06's by our DFT code.", "With r²SCAN, VASP also relaxed the states that are stable or nearly so in a larger supercell, of 128 atoms whose images lie 15.5 Å apart, and corrected them likewise. That changed their energies by −0.15 eV at +3, −0.34 eV at +2 and −0.06 eV at +1. HSE06 wasn't run in that cell, and its energies at those charges are given the same changes.", "As the Fermi level rises through the gap, the defect's charge goes from +3 to +2, then +1, then 0. (+3/+2) lies 0.88 eV above the valence-band top and 1.41 eV below the conduction-band bottom. (+2/+1) lies 1.80 eV above the valence-band top and 0.49 eV below the conduction-band bottom. (+1/0) is shallow: no deeper state of its electron was found, and a hydrogen-like model with a calculated band mass of 0.33 free-electron masses binds it by roughly 0.05 eV. No negative state was found to be stable in the gap.", "Counting from the valence-band top, the study from r²SCAN's energies, in the same gap, has (+3/+2) at 1.09 eV; (+2/+1) unsettled at 1.63 eV; (+1/0) shallow, about 0.05 eV from the conduction-band bottom by a hydrogen-like model. That study's energy at a charge of +2 isn't plain r²SCAN's, whose self-interaction tends to spread a carrier. The trapped electron's energy is taken from its orbital, as calculated in the same structure without that carrier. Not all of that study's levels are settled.", "At a charge of +3, it has 4 P at 2.36 Å. At a charge of +2, with one unpaired electron and 39% of the atoms' spin on one Al, it has 4 P at 2.38 Å and 6 Al at 2.84 to 2.88 Å. At a charge of +1, it has 4 Al at 2.57 Å and 6 P at 2.67 to 2.77 Å.", "The defect's own relaxation in HSE06 gained 0.01 eV at +3, 0.00 eV at +2, 0.01 eV at +1 and 0.01 eV at 0. With self-interaction taken out, the study in r²SCAN traps an electron 1.20 eV from the conduction-band bottom, at a charge of +2. Methods can differ by half an eV or more on such a carrier, even on one structure.", "At a charge of +2 the defect can capture a hole from the valence-band top, which frees 0.88 eV. The atoms then move, by 0.6 amu^½ Å in mass-weighted distance, and give 0.15 eV to phonons, so the emission peaks at 0.73 eV. Of that relaxation, 0.07 eV is the correction for the cell's size, mostly for the ions' polarisation beyond it. The motion and its forces are only those within the cell. They relax too little within the cell for the phonons' energy to be told from noise, but by a classical estimate the band is 0.21 eV wide at half its height at 300 K. As it came, that energy is 49 meV, for a Huang–Rhys factor of 3.1, which is only for information. The two states' parabolas cross 0.88 eV up, which is the classical barrier to capture without light. Any error in HSE06's gap passes into these energies. With so little relaxation the barrier can't be told from noise either. In our one test, HSE06 put the emission of C in GaN 0.6 eV too low.", "These further numbers aren't settled. A state at a charge of −1 isn't counted, since a carrier is held only weakly or loosely, and a distortion that wasn't calculated might trap it. If it is counted, then by HSE06's own states, at +3, +2, +1, 0 and −1, the uncounted state at a charge of −1 misses being stable by 0.81 eV. The energy of so spread an electron depends on the cell. At its one k-point, the perfect crystal's lowest empty level lies 0.66 eV above the conduction-band bottom, and the electron gains up to 0.12 eV by exchange with itself."]}, "run_times": {"this_property": ["Our DFT code, r²SCAN single point (2 atoms, 6×6×6 k-mesh): 3 s on 4 vCPUs (Intel Xeon).", "Our DFT code, HSE06 single point with band energies (2 atoms, 6×6×6 k-mesh, bands at 2 k-points): 7 s on 16 vCPUs (Intel Xeon).", "Our DFT code, r²SCAN single point with band energies (2 atoms, 432 k-points, bands at 4 k-points): 3 s on 4 vCPUs (Intel Xeon).", "Our DFT code, r²SCAN DFPT Γ-point phonons, permittivity and Born charges with their ground state (2 atoms, 6×6×6 k-mesh, 6×6×6 k-mesh for the density and further k-points of its own for the field's response): 7 s on 4 vCPUs (Intel Xeon).", "pydefect, finite-size charge corrections, 29 runs: 2 to 3 s each on 4 vCPUs, summing to 62 s.", "Its runs, timed or not, include those on the perfect crystal, and the semilocal search for the defect's structures."]}}